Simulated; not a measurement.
{"formula": "LiY2Ti2O5S2", "space_group": "Immm", "property": "a calculation that gave no result", "of": {"calculation": "magnetocrystalline anisotropy", "settings": {"functional": "r2SCAN", "self-consistent": false}}, "method": {"name": "magnetocrystalline anisotropy, for the crystal as relaxed in r²SCAN", "program": "dft"}, "notes": ["The remaining notes are on the crystal's structure and ground state.", "Without a U, r²SCAN can turn an insulating oxide or halide with moments into a metal."], "caution": "The crystal's structure or ground state is in some doubt; see the notes after the results.", "structure": {"cell": {"a": 3.839, "b": 3.929, "c": 22.213}, "sites": [["Li", "2a", 0, 0, 0], ["Y", "4j", 0.5, 0, 0.1642], ["Ti", "4j", 0.5, 0, 0.415], ["O", "2d", 0.5, 0, 0.5], ["O", "4i", 0, 0, 0.0925], ["O", "4i", 0, 0, 0.3978], ["S", "4j", 0.5, 0, 0.2957]], "relaxed_in": "r²SCAN", "starting_structure": "a measured one from the Crystallography Open Database"}, "ground_state": {"method": "r²SCAN", "program": "dft", "energy_above_hull_meV_per_atom": 46, "magnetic_order": "ferromagnetic", "kind_of_order_is_decided_in_this_method": false}, "notes_on_the_results": {"notes": ["The anisotropy is not settled, since the spins' response to spin–orbit coupling could not be solved.", "The remaining notes are on the crystal's structure and ground state.", "The magnetic order is undecided, since the lowest states are too close to rank with confidence. DFT often gives a metal weak moments that the real one lacks, so this one's may not be real.", "The ground state's Fermi level lies about 0.8 eV above a gap of about 1.4 eV, with 1 electron between them for every 12 atoms."]}, "run_times": {"this_calculation": ["r²SCAN single point with force-theorem magnetic anisotropy, stopped by an error (12 atoms, 240 k-points, spin-polarised): 30 s on 16 vCPUs (AMD EPYC)."]}}